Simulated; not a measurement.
{"formula": "LaIr2GeSi", "space_group": "I4mm", "property": "phonon-limited electrical resistivity", "method": {"name": "Harmonic phonons and their coupling to the electrons by linear response in r²SCAN, without spin–orbit coupling, and then the Boltzmann equation, whose result our own script scales to the converged plasma energy", "program": "dft", "known_error": "In our tests it gave 0.35 to 1.6 times the measured resistivities of 37 compounds, and typically 0.85 times."}, "notes": ["Ge and Si are ordered here on sites with like surroundings, over which a real sample may mix them at random. The resistivity is the ordered model's. Scattering by disorder is left out, and can far outweigh the phonons', so the disordered alloy's may be many times higher.", "The mesh of phonons stands for a supercell 12 Å wide. The electrons' smearing of 0.4 eV, with which the phonons were calculated, can hide a weak charge-density wave. For the sums over the Fermi surface, the phonons and their coupling were interpolated onto a much denser mesh.", "The resistivity that is given without an axis is the inverse of the conductivity's mean over directions, the mean free path is a mean too, and the plasma energy a root mean square.", "Spin–orbit coupling is left out, which may matter with Ir.", "In our tests on 20 superconductors, λ in r²SCAN was typically 1.5 times the value inferred from experiment."], "caution": "Some of these results are doubtful; see the notes after them.", "values": {"resistivity_300K_microohm_cm": 17, "resistivity_by_axis_300K_microohm_cm": {"a": 29, "c": 9.5}, "resistivity_rise_300K_percent_per_K": 0.37, "resistivity_77K_microohm_cm": 2.8, "resistivity_of_8nm_wire_along_best_of_three_axes_300K_microohm_cm": 18, "current_weighted_mean_free_path_300K_nm": 12, "drude_lifetime_300K_fs": 17, "electronic_thermal_conductivity_by_wiedemann_franz_300K_W_per_m_K": 43, "plasma_energy_eV": 4.1, "plasma_energy_by_axis_eV": {"a": 3.2, "c": 5.4}, "root_mean_square_fermi_speed_1e6_m_per_s": 0.63, "states_of_both_spins_at_fermi_level_per_eV_per_atom": 0.29, "electron_phonon_coupling_lambda": 0.25, "transport_electron_phonon_coupling": 0.25, "phonon_energy_below_which_half_of_the_transport_coupling_lies_meV": 14, "phonon_energy_below_which_half_of_the_resistivity_at_77K_lies_meV": 13}, "structure": {"cell": {"a": 4.159, "c": 10.507}, "sites": [["La", "2a", 0, 0, 0], ["Ir", "4b", 0, 0.5, 0.2443], ["Ge", "2a", 0, 0, 0.3763], ["Si", "2a", 0, 0, 0.6329]], "relaxed_in": "r²SCAN", "starting_structure": "a guess, made by putting other elements into another crystal's structure, and relaxing or resizing it with learned potentials"}, "ground_state": {"method": "r²SCAN", "program": "dft", "energy_above_hull_meV_per_atom": 0, "magnetic_order": "none"}, "notes_on_the_results": {"notes": ["The density of states is averaged over much less than 0.1 eV, and a mean over that range differs from it.", "In μΩ cm, the resistivity is 1207 times the transport coupling, λ_tr, over the square of the plasma energy in eV, times 0.95 for how fully 300 K excites the phonons, and times 1.01 for the rest: the current favours the states that scatter least, and the bands change within kT of the Fermi level. The rise with temperature and the value at 77 K are by Ziman's formula, which at 77 K lay 10 to 80% above the full Boltzmann equation in our tests.", "The wire is a square one along c, the best of three directions at right angles, whose walls scatter every electron diffusely. Wires in other directions may differ: in our two tests on cubic metals, they gave up to 7% more in NiAl, and about twice as much in ReO₃.", "The mean free path isn't scaled to the converged plasma energy, and its convergence with the mesh for the Fermi surface wasn't checked. With an eighth of the points on the mesh for the Fermi surface, the resistivity comes out within 1%, and the wire's differs by under 1%. The full mesh's density of states is within 3% of the converged one. The phonons' own mesh wasn't refined. At q = (0.5, 0, 0.5) in the reciprocal axes of the cell that is given, where a distortion would double the primitive cell, the phonons are merely interpolated, so an instability there could be missed."]}, "run_times": {"this_property": ["r²SCAN single point, 2 runs (5 atoms): 4 s (128 k-points) and 16 s (972 k-points) on 4 vCPUs.", "r²SCAN relaxation (5 atoms, 400 k-points, 2 steps): 12 s on 4 vCPUs (Intel Xeon).", "r²SCAN DFPT electron–phonon coupling with its ground state, Boltzmann resistivity and Eliashberg equations (5 atoms, 432 k-points, 16-point q-mesh, 8,192-point fine k- and q-mesh): 60 min on 16 vCPUs (Intel Xeon).", "Together these used 16 vCPU-hours."]}}